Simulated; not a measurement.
{"formula": "NaFeAlH6", "space_group": "P312", "property": "refractive index and optical absorption", "method": {"name": "r²SCAN by independent particles, moved to HSE06's gap, without excitons, local fields, phonons or spin–orbit coupling", "program": "dft"}, "notes": ["The onsets share the error of HSE06's gap. In our tests on eight compounds of Cr, Fe, Co or Ni without moments, HSE06's gap was always wider than the measured one, by 0.5 to 2.3 eV, about as much as it lay above plain r²SCAN's.", "Coordinates of k are in the reciprocal axes of the conventional cell.", "The remaining notes are on the crystal's structure and ground state.", "The gap in r²SCAN is typically 20 to 30% too narrow, by our tests."], "caution": "Some of these results are doubtful; see the notes after them.", "structure": {"cell": {"a": 4.269, "c": 5.063}, "sites": [["Na", "1a", 0, 0, 0], ["Fe", "1d", "1/3", "2/3", 0.5], ["Al", "1f", "2/3", "1/3", 0.5], ["H", "6l", 0.0395, 0.3831, 0.3057]], "relaxed_in": "r²SCAN", "starting_structure": "a calculated one from the Alexandria database"}, "values": {"refractive_index_at_long_wavelengths": 1.89, "electronic_permittivity": 3.58, "refractive_index_at_589_nm": 1.94, "refractive_index_at_589_nm_by_polarisation": {"across c": 2.01, "along c": 1.79}, "birefringence_at_long_wavelengths": 0.199, "birefringence_at_589_nm": 0.228, "abbe_number": 25, "onset_of_direct_absorption_at_1_per_μm_eV": 3.72, "onset_above_band_gap_eV": 0.21, "onset_of_direct_absorption_at_10_per_μm_eV": 4.33, "direct_absorption_at_589_nm_per_μm": 0, "efficiency_of_an_ideal_solar_cell_0.5_μm_thick_by_direct_absorption_percent": 0.7}, "ground_state": {"method": "r²SCAN", "program": "dft", "energy_above_hull_meV_per_atom": 0, "magnetic_order": "none"}, "notes_on_the_results": {"notes": ["The shift to HSE06's gap, of 1.78 eV, is probably set by d or f levels. It would then be false for the other transitions, and this spectrum far from the real one.", "Every transition is moved up by 1.78 eV, which makes the least direct gap 3.51 eV, as in HSE06. That is also its band gap.", "The transition across r²SCAN's least direct gap, at a point near k = (0.33, 0.33, 0.46), is weak: its Kane energy 2|p|²/m is 0.02 eV, as a mean over polarisations (0.00 across c and 0.05 along c). No transition at that point up to 3.0 eV higher has a mean Kane energy of 1 eV.", "Some polarisation reaches 1 per μm at 3.61 eV, and at 3.73 eV all of them do, a spread of 0.12 eV. By axis, it is first reached at 3.73 eV across c and 3.61 eV along c.", "Up to 11 eV, the mean ε₂, smoothed by 0.1 eV, has peaks of 1.9 at 5.6 eV, 7.0 at 8.1 eV and 4.4 at 9.4 eV.", "The shift exceeds the gap that it corrects, so the strength of the absorption near the edge is uncertain.", "If this gap lies between the filled and the empty d levels of Fe, HSE06 may overstate it, since in pyrite it sets such levels over 1 eV farther apart than GW does (Zhang and Jiang, 2021, Front. Chem. 9, 747972). The onsets would then be too high, and the index too low."], "on_the_method": {"known_error": "In our test on pyrite, in which so large a shift was set by d levels, this method put the edge of absorption over 1 eV too high."}}, "run_times": {"this_property": ["HSE06 single point with band energies (9 atoms, 135 k-points, bands at 6 k-points): 13 s on 16 vCPUs (AMD EPYC).", "r²SCAN single point with independent-particle optics (9 atoms, 294 k-points, 44 bands, k·p interpolation between the k-points): 15 s on 4 vCPUs (AMD EPYC).", "r²SCAN single point with independent-particle optics (9 atoms, 294 k-points, 1 k-point for the optics, 18 empty bands): 6 s on 4 vCPUs (AMD EPYC).", "Together these used 4.9 vCPU-minutes."]}}